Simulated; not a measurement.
{"formula": "InGaF6", "space_group": "R-3", "property": "refractive index and optical absorption", "method": {"name": "r²SCAN by independent particles, moved to HSE06's gap, without excitons, local fields, phonons or spin–orbit coupling", "program": "dft", "known_error": "In our tests on 54 crystals with direct gaps over 1.2 eV, it missed the refractive index measured below the gap by 3% on average, while Abbe numbers were about a quarter too high, and absorption near the edge was often only half the measured."}, "notes": ["The onsets rest on HSE06's gap, which is too narrow in such halides, and leave out excitons, which lower a real edge and so take back part of that error. In our tests on five, that gap lay from 1.5 eV under the measured edge of absorption to 0.3 above it.", "The remaining notes are on the crystal's structure and ground state.", "The gap of a halide in r²SCAN is typically 25 to 35% too narrow, by our tests."], "structure": {"cell": {"a": 5.102, "c": 13.812}, "sites": [["In", "3a", 0, 0, 0], ["Ga", "3b", 0, 0, 0.5], ["F", "18f", 0.0191, 0.3793, 0.246]], "relaxed_in": "r²SCAN", "starting_structure": "a calculated one from the Alexandria database"}, "values": {"refractive_index_at_long_wavelengths": 1.47, "electronic_permittivity": 2.15, "refractive_index_at_589_nm": 1.47, "birefringence_at_long_wavelengths": 0.001, "birefringence_at_589_nm": 0.001, "abbe_number": 85, "onset_of_direct_absorption_at_1_per_μm_eV": 7.29, "onset_above_band_gap_eV": 0.31, "onset_of_direct_absorption_at_10_per_μm_eV": 7.74, "direct_absorption_at_589_nm_per_μm": 0, "efficiency_of_an_ideal_solar_cell_0.5_μm_thick_by_direct_absorption_percent": 0.0}, "ground_state": {"method": "r²SCAN", "program": "dft", "energy_above_hull_meV_per_atom": 0, "magnetic_order": "none"}, "notes_on_the_results": {"notes": ["Every transition is moved up by 1.47 eV, which makes the least direct gap 7.07 eV, as in HSE06. The band gap in HSE06 is 6.98 eV, and without phonons nothing is absorbed between the two.", "The transition across r²SCAN's least direct gap, at Γ, is forbidden or nearly so: its Kane energy 2|p|²/m is under 0.01 eV. The first transition at that point whose mean Kane energy is 1 eV or more lies 0.23 eV higher.", "The polarisations' onsets lie close together: their spread, from where one reaches 1 per μm to where all do, is 0.03 eV.", "Up to 14 eV, the mean ε₂, smoothed, has peaks of 1.1 at 9.6 eV and 1.6 at 11.5 eV."]}, "run_times": {"this_property": ["HSE06 single point with band energies (8 atoms, 4×4×4 k-mesh, bands at 1 k-point): 10 s on 16 vCPUs (AMD EPYC).", "r²SCAN single point with independent-particle optics, 2 runs (8 atoms, 196 k-points): 8 s (1 k-point for the optics, 17 empty bands) and 98 s (26 empty bands) on 4 vCPUs (AMD EPYC).", "Together these used 9.7 vCPU-minutes."]}}